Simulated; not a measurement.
{"formula": "ZrIrSb", "space_group": "F-43m", "property": "piezoelectric response", "method": {"name": "r²SCAN, from the Berry phases and stresses of strained cells, the Born charges and the vibrations at Γ, at 0 K", "program": "dft", "known_error": "In our tests of r²SCAN on three crystals like wurtzite, d₃₃ was 2 to 20% from the measured one, and a soft crystal's coefficients, or those whose electrons' and atoms' parts largely cancel, can be much further off."}, "notes": ["The coefficients are the independent ones of one domain, in Voigt's notation, with x along a and y in the plane of a and b. e is for a held strain, and d for a free crystal. Both change sign in the inverted crystal.", "The values leave out spin–orbit coupling.", "The remaining notes are on the crystal's structure and ground state.", "The gap in r²SCAN is typically 20 to 30% too narrow, by our tests.", "With spin–orbit coupling a gap in r²SCAN is usually too narrow, so it needn't be nearer the real one than the gap without."], "caution": "Some of these results are doubtful; see the notes after them.", "values": {"largest_longitudinal_e_C_per_m2": 0.29, "largest_longitudinal_d_pC_per_N": 1.8, "largest_shear_d_pC_per_N": 3.2, "size_of_hydrostatic_d_pC_per_N": 0.0, "largest_longitudinal_g_mV_m_per_N": 9.9, "largest_thickness_coupling_k2_percent": 0.2, "largest_shear_thickness_coupling_k2_percent": 0.4, "largest_clamped_film_e31f_C_per_m2": 0.29, "largest_harvesting_figure_GPa": 0.45, "e_C_per_m2": {"e14": -0.25}, "d_pC_per_N": {"d14": -3.2}, "elastic_constants_GPa": {"C11": 260, "C12": 114, "C44": 79.5}}, "structure": {"cell": {"a": 6.33}, "sites": [["Zr", "4a", 0, 0, 0], ["Ir", "4c", 0.25, 0.25, 0.25], ["Sb", "4b", 0.5, 0.5, 0.5]], "relaxed_in": "r²SCAN", "starting_structure": "a calculated one, made by putting other elements into a structure from the Materials Project or the Crystallography Open Database and relaxing it with the learned potential PET-OMat"}, "ground_state": {"method": "r²SCAN", "program": "dft", "energy_above_hull_meV_per_atom": 0, "magnetic_order": "none"}, "notes_on_the_results": {"notes": ["The longitudinal e is largest in size along [111], at −0.29 C/m². Of that, −0.19 comes from the electrons with the atoms held, and −0.10 from the atoms' shifts, to which the vibration at 169 cm⁻¹ (59% Sb and 41% Ir, by kinetic energy) gives −0.59.", "A plate's most nearly longitudinal thickness vibration has a coupling k² of up to 0.2%, with the plate's normal along [111]. Along it, the static permittivity with the cell held is 21.1, and the stiffness against stretching is 269 GPa. A shear thickness vibration's k² is up to 0.4%, with the normal along [110]. Its motion is along (x, y, z) = (0.00, 0.00, 1.00), with an e of 0.25 C/m² in size and a stiffness at zero field of 79.5 GPa. The static permittivity along that normal is 21.1.", "In a film that its substrate holds in the plane, the transverse coefficient e₃₁,f, which is the charge on its faces for a stretch in the plane, is up to 0.29 C/m² in size, with the film's normal along (x, y, z) = (0.46, 0.46, 0.76). With that normal, e₃₁,f is +0.29 C/m² for a stretch along (x, y, z) = (0.71, −0.71, 0.00), against +0.15 for one across that. Of the +0.29, +0.18 comes from the electrons with the atoms held, and +0.11 from the atoms' shifts, to which the vibration at 169 cm⁻¹ (59% Sb and 41% Ir, by kinetic energy) gives +0.58. The harvesting figure e₃₁,f²/ε is up to 0.45 GPa, with the normal along (x, y, z) = (0.46, 0.46, 0.76), where the film's relative permittivity is 21.1.", "In size, the largest longitudinal d is 1.8 pC/N, along [111]. The largest voltage coefficient g of a plate with electrodes on its faces, which is d over the free crystal's permittivity, both along its normal, is 9.9 mV m/N, along [111]. The largest shear coefficient of any cut is 3.2 pC/N in size, with the field along [001], and the shear in the plane normal to the field. The crystal isn't polar, so an equal pressure on all sides gives no polarisation.", "A run warned that its k-mesh is coarse for the Berry phase, since the states at two neighbouring points overlap by only 0.79. So e and the figures that follow from it may be off, by an amount that we haven't tested."]}, "run_times": {"this_property": ["r²SCAN DFPT Γ-point phonons, permittivity and Born charges with their ground state (3 atoms, 6×6×6 k-mesh, further k-points of its own for the field's response): 10 s on 4 vCPUs (AMD EPYC 9R45).", "r²SCAN single point with Berry-phase polarisation, 3 runs (3 atoms, 6×6×6 k-mesh): 3 to 13 s each on 4 vCPUs, summing to 26 s.", "Together these used 2.4 vCPU-minutes."]}}